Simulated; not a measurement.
{"formula": "Rb2KInF6", "space_group": "P2_1/c", "property": "band gap", "method": {"name": "HSE06, without phonons or spin–orbit coupling, but for the values that name the coupling", "program": "dft"}, "notes": ["Coordinates of k are in the reciprocal axes of the conventional cell."], "structure": {"cell": {"a": 6.389, "b": 6.48, "c": 11.075, "beta": 125.08}, "sites": [["Rb", "4e", 0.259, 0.0378, 0.75], ["K", "2a", 0, 0, 0], ["In", "2d", 0.5, 0, 0.5], ["F", "4e", 0.2035, 0.0247, 0.2772], ["F", "4e", 0.2754, 0.6875, 0.0354], ["F", "4e", 0.3599, 0.2404, 0.0432]], "relaxed_in": "r²SCAN", "starting_structure": "a measured one from the Crystallography Open Database"}, "values": {"band_gap_eV": 7.66, "gap_type": "indirect", "valence_top_at": "zone-boundary point k = (0.5, 0, 0)", "conduction_bottom_at": "Γ", "least_direct_gap_eV": 7.83, "least_direct_gap_at": "Γ", "band_gap_with_spin_orbit_eV": 7.66}, "ground_state": {"method": "r²SCAN", "program": "dft", "energy_above_hull_meV_per_atom": 0, "band_gap_eV": 6.37, "magnetic_order": "none"}, "notes_on_the_results": {"notes": ["Spin–orbit coupling doesn't change the gap in r²SCAN on this structure, and so is taken not to change HSE06's."], "on_the_method": {"known_error": "In our tests on 19 halides to which it gave over 6 eV, HSE06 was 2 eV narrower than the measured gap on average."}}, "run_times": {"this_property": ["HSE06 single point with band energies (20 atoms, 18 k-points, bands at 7 k-points): 31 s on 16 vCPUs (AMD EPYC).", "r²SCAN+SOC single point with band energies (20 atoms, 24 k-points, with a search for the band edges over many further k-points): 20 s on 16 vCPUs (AMD EPYC).", "Together these used 14 vCPU-minutes.", "Of these, the runs added for a study of the band edges with spin–orbit coupling (methods run: r²SCAN+SOC) used 5.3 vCPU-minutes.", "A calculation may also rest on runs that weren't added for it."]}}